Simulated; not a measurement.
{"formula": "TaNbFe2", "space_group": "Fm-3m", "property": "magnetocrystalline anisotropy and orbital moments", "method": {"name": "r²SCAN with spin–orbit coupling, by second variation with a local stand-in for r²SCAN's exchange–correlation kernel in the spins' response", "program": "dft", "known_error": "We haven't tested its orbital moments against measurements."}, "notes": ["Orbital moments are means over a site's atoms, within atomic spheres, in second variation, and positive where parallel to the atom's spin.", "The finest k-mesh has 729 points, with 45 empty bands and a smearing of 0.1 eV.", "The remaining notes are on the crystal's structure and ground state.", "r²SCAN puts the magnetic metals Cr, Fe and Co too low in energy beside many of their compounds, so one that has been made can seem unstable, most of all where that element is among its competing phases.", "r²SCAN can give a metal moments that are too large, or that the real one lacks, and can choose the wrong order."], "structure": {"cell": {"a": 6.139}, "sites": [["Ta", "4a", 0, 0, 0], ["Nb", "4b", 0.5, 0.5, 0.5], ["Fe", "8c", 0.25, 0.25, 0.25]], "relaxed_in": "r²SCAN", "starting_structure": "a calculated one from the Alexandria database"}, "values": {"anisotropy_constant_MJ_per_m3": null, "spin_magnetisation_T": 0.41, "orbital_moments_μB": {"spins along a": {"Nb": -0.026, "Fe": 0.038}}}, "ground_state": {"method": "r²SCAN", "program": "dft", "energy_above_hull_meV_per_atom": 73, "magnetic_order": "ferromagnetic"}, "notes_on_the_results": {"notes": ["Spin–orbit coupling is added to the collinear state by second variation. In r²SCAN the spin moments within atomic spheres are Ta −0.36, Nb −0.36, Fe 1.69 μB.", "The crystal and its order are cubic, so to second order in the coupling no direction is favoured. The fourth-order constant that is left isn't calculated. In a metal it is usually some hundredths of a MJ/m³, but can be much more where an atom has a large orbital moment."]}, "run_times": {"this_property": ["r²SCAN single point with force-theorem magnetic anisotropy (4 atoms, 9×9×9 k-mesh, spin-polarised): 13 s on 4 vCPUs (AMD EPYC)."]}}